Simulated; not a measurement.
{"formula": "CsTl2MnBr5", "space_group": "I4/mcm", "property": "magnetic ground state among collinear orders", "method": {"name": "r²SCAN+U+rVV10 (U = 1.7 eV on Mn)", "program": "dft", "known_error": "On oxides and halides with a U in our tests, it told rightly whether a magnet has a net moment or is an antiferromagnet in 158 of 184, missed measured ordered moments by 0.3 μB on average, and gave an order to 10 of 11 that really have none. Its competing phases and elements may have used any of our builds. Put on one zero, their energies agreed within 0.13 meV per atom in nine of ten, but about one magnetic run in fifty ended in another state."}, "notes": ["The moments are spins alone, and a site's is that within a sphere whose radius is about 0.4 of its atom's shortest bond.", "The values with spin–orbit coupling rest on a further run, with no atom moved and the spins started along c. All the others leave it out.", "In our tests on five chlorides and bromides, the gap in r²SCAN with a U was up to 1.5 eV too narrow.", "With spin–orbit coupling a gap in r²SCAN+U+rVV10 is usually too narrow, so it needn't be nearer the real one than the gap without."], "caution": "Some of these results are doubtful; see the notes after them.", "structure": {"cell": {"a": 8.842, "c": 15.357}, "sites": [["Cs", "4a", 0, 0, 0.25], ["Tl", "8h", 0.1552, 0.6552, 0], ["Mn", "4b", 0, 0.5, 0.25], ["Br", "4c", 0, 0, 0], ["Br", "16l", 0.1548, 0.6548, 0.353]], "relaxed_in": "r²SCAN+U+rVV10 (U = 1.7 eV on Mn)", "starting_structure": "a calculated one from the Alexandria database"}, "values": {"magnetic_order": "antiferromagnetic", "kind_of_order_is_decided_in_this_method": true, "net_moment_μB_per_formula_unit": 0.0, "site_moments_μB": {"Mn": [4.4, -4.4]}, "with_spin_orbit": {"sizes_of_spin_moments_μB": {"Mn": 4.4}}, "without_it_on_the_same_k_points": {"sizes_of_spin_moments_μB": {"Mn": 4.4}}, "list_of_orders": [{"order": "the ground state's order (spins opposed in all of the Mn–Mn pairs at 6.25 Å and all at 7.68 Å)", "energy_meV_per_magnetic_atom": -1.1}, {"order": "spins opposed in all of the Mn–Mn pairs at 6.25 Å and none at 7.68 Å", "energy_meV_per_magnetic_atom": -0.8}, {"order": "spins opposed in half of the Mn–Mn pairs at 6.25 Å and all at 7.68 Å", "energy_meV_per_magnetic_atom": -0.8}, {"order": "spins opposed in half of the Mn–Mn pairs at 6.25 Å and half at 7.68 Å", "energy_meV_per_magnetic_atom": -0.6}, {"order": "parallel spins", "energy_meV_per_magnetic_atom": 0}]}, "ground_state": {"method": "r²SCAN+U+rVV10", "program": "dft", "energy_above_hull_meV_per_atom": 23}, "notes_on_the_results": {"notes": ["By their coarse meshes of k-points, the list's energies can be several meV off.", "Spins are opposed in all of the Mn–Mn pairs at 6.25 Å and in all at 7.68 Å. The spins form alternating (101) layers, 3.8 Å apart. With its spins parallel, the net moment is 5.00 μB per formula unit, which counts the spin outside the spheres too.", "This is the lowest state found from seven collinear starts. The list's distances and energies, per Mn, are from rougher runs with fewer k-points, on the structure relaxed from parallel spins. With the full k-points, and relaxed only where that promised a gain, this state lies 1.1 meV per Mn below parallel spins. Relaxing this order promised next to no gain, so its structure is the one to which the parallel start relaxed. The list leaves out further states, from −0.5 up."]}}